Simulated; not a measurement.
{"formula": "EuSi(PO4)2", "space_group": "C2/m", "property": "Bader charges", "method": {"name": "r²SCAN, with Bader's analysis of the density", "program": "our DFT code", "known_error": "In our tests on over 100 crystals, our DFT code's and VASP's mean charges of an element differed by 0.01 e in the median, and by about 0.3 e at most, in perchlorates, where our DFT code's match a calculation with all the electrons."}, "notes": ["Sites are numbered by element in the order of the structure's list, and are given only where an element's atoms differ by 0.05 e or more.", "A Bader charge is not an oxidation state: in a salt it's usually smaller, and in an alloy it also counts how the atoms share the space.", "Our own script averages the atoms' charges, and gives any maximum of the density on a bond between two like atoms of a non-metal or metalloid to those atoms.", "The remaining notes are on the crystal's structure and ground state.", "r²SCAN can make the volume of a compound of divalent Eu 5% too small.", "r²SCAN puts europium's filled 4f states too high, so the real gap may be much wider than r²SCAN's.", "r²SCAN can choose the wrong magnetic order, or give one to a crystal that really has none."], "caution": "The crystal's structure or ground state is in some doubt; see the notes after the results.", "structure": {"cell": {"a": 7.776, "b": 4.972, "c": 7.269, "beta": 94.3}, "sites": [["Eu", "2a", 0, 0, 0], ["Si", "2c", 0, 0, 0.5], ["P", "4i", 0.3655, 0, 0.7017], ["O", "4i", 0.2199, 0, 0.5504], ["O", "4i", 0.314, 0, 0.8977], ["O", "8j", 0.0212, 0.2471, 0.324]], "relaxed_in": "r²SCAN", "starting_structure": "a calculated one from the Open Quantum Materials Database"}, "values": {"mean_charges_e": {"Eu": 1.7, "Si": 3.38, "P": 3.91, "O": -1.61}, "charges_of_unlike_sites_e": {"O1": -1.63, "O2": -1.57, "O3": -1.62}, "mean_basin_volumes_Å3": {"Eu": 19.0, "Si": 2.4, "P": 2.7, "O": 14.1}}, "ground_state": {"method": "r²SCAN", "program": "our DFT code", "energy_above_hull_meV_per_atom": 32, "magnetic_order": "ferromagnetic", "kind_of_order_is_decided_in_this_method": false}, "notes_on_the_results": {"notes": ["The remaining notes are on the crystal's structure and ground state.", "Going by its formulas, the lowest mixture of competing phases holds more trivalent Eu than the crystal does. r²SCAN binds that ion too weakly, and so puts the crystal too low against that mixture.", "The magnetic order is undecided, since the lowest states are too close to rank with confidence.", "The gap depends on the order: in r²SCAN and on the same k-points, another state, with opposed spins and no net moment, has a gap that is 0.11 eV wider."]}, "run_times": {"this_property": ["Our DFT code, r²SCAN single point with Bader charges (12 atoms, 324 k-points, spin-polarised): 28 s on 16 vCPUs (Intel Xeon)."]}}